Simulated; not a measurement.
{"material": "amorphous Mg₀.₅Si₀.₅O₁.₂₉N₀.₁₄ on 4H-SiC", "family": "amorphous insulators on GaN and silicon carbide", "design": {"channel": "4H-SiC", "host": "Si", "guest": "Mg", "share": 0.5, "nitrogen": 0.1}, "what": "one periodic stack of amorphous Mg₀.₅Si₀.₅O₁.₂₉N₀.₁₄ and 4H-SiC(0001), with two interfaces", "formula": "Mg24C120H24N8O72Si144", "method": "Quenched from the melt with the learned potential PET-MAD, and partly relaxed in r²SCAN with the channel's inner planes held. The barriers use this stack's line-up, HSE06 edges for the channel, and dielectric-dependent PBE0 edges for the vibrating glass. The channel is two mirrored halves, whose backs are capped with hydrogen and face each other across a gap.", "check_against_measurements": {"summary": "Barriers for holes were compared with 18 photoemission values from three groups, mostly of simple oxides on GaN. A change of insulator within one group's values was 0.63 eV off, against 1.03 eV for predicting no change, but among the metal oxides alone it was hardly better than predicting no change. Barriers for electrons failed the same check (1.6 eV off, no better than no change), and oxynitrides, the interface's own dipole and the other properties are unchecked.", "properties": {"barrier for holes": {"bar": "missed, with an error in a change of 0.63 eV, where 0.5 was allowed and predicting no change gives 1.03", "least_change_taken_as_resolved": "0.65 eV"}}, "failed": {"barrier for electrons": "an error in a change of 1.63 eV, against a bar of 0.50 and 1.60 for predicting no change"}}, "known_limit": "Against 12 measured cases on GaN and SiC, ten of this method's conduction edges were within about 0.8 eV, as often high as low. MgO's was about 3 eV too low, and that of an oxide of Al and Ti 1.5 eV too high. So a change in the barrier for electrons between insulators was no better than predicting none.", "caveats": ["By our own rule, a cell is partly crystallised if its cations' strongest Bragg peak is over half a perfect crystal's. Glassy ones have 0.15 to 0.4 of it, and some lie between.", "The hybrid's gaps of these glasses can miss those of real films by about 2 eV either way. Silica's is 9.9 eV against a measured 8.9 (Afanas'ev and Stesmans, 2000), and MgO's barriers on GaN are 2.3 eV for holes and 0.1 for electrons, against a measured 1.2 and 2.8 (Supardan and colleagues, 2019)."], "why_null": "On GaN, this method put the conduction edge about 3 eV too low for MgO, and 1.5 eV too high for an oxide of Al and Ti, so it gives no barrier for electrons for insulators like those.", "against_photoemission": "This very pair wasn't compared. In the check's SiO₂ on 4H-SiC, the insulator's conduction edge over the channel's valence edge is 0.13 eV above one group's measured value, and the barrier for holes is 0.88 eV above one group's measured value. Nitrogen moves the valence edge, and this design may miss by another amount.", "quench_ps": 14.1, "partly_crystallised": false, "strongest_bragg_peak_of_the_cations": 0.187, "barriers_ev": {"electrons": null, "holes": 1.308}, "r2scan_gap_at_one_k_point_ev": 1.766, "largest_force_left_ev_angstrom": 0.067, "structure_from_learned_potential": {"lattice_angstrom": [[9.228, 5.328, 0.0], [-9.228, 5.328, 0.0], [0.0, 0.0, 45.572]], "sites_fractional": [["Si", 0.999, 0.5105, 0.6027], ["Si", 0.1662, 0.8358, 0.6008], ["Si", 0.0051, 0.005, 0.5991], ["Si", 0.1668, 0.3342, 0.6006], ["Si", 0.3335, 0.6697, 0.6034], ["Si", 0.3329, 0.1686, 0.6004], ["Si", 0.4953, 0.499, 0.6035], ["Si", 0.6675, 0.8364, 0.6013], ["Si", 0.5044, 0.0032, 0.6007], ["Si", 0.6664, 0.3329, 0.6016], ["Si", 0.8312, 0.6752, 0.6016], ["Si", 0.8338, 0.1702, 0.6008], ["C", 0.1676, 0.6694, 0.5879], ["C", 0.3355, 0.0017, 0.5884], ["C", 0.1692, 0.1711, 0.5855], ["C", 0.3328, 0.5023, 0.5885], ["C", 0.5009, 0.8354, 0.588], ["C", 0.5009, 0.336, 0.5886], ["C", 0.6622, 0.6671, 0.5885], ["C", 0.8347, 0.0028, 0.5878], ["C", 0.6677, 0.1689, 0.5863], ["C", 0.8307, 0.5044, 0.5886], ["C", 0.0005, 0.8361, 0.5864], ["C", 0.0006, 0.3401, 0.5892], ["Si", 0.1667, 0.6667, 0.5464], ["Si", 0.3336, 0.0, 0.5462], ["Si", 0.1673, 0.1676, 0.5451], ["Si", 0.3334, 0.5005, 0.5466], ["Si", 0.5, 0.8335, 0.5463], ["Si", 0.5003, 0.3343, 0.5465], ["Si", 0.6655, 0.6662, 0.5465], ["Si", 0.8332, 0.0003, 0.546], ["Si", 0.6667, 0.1669, 0.5456], ["Si", 0.8329, 0.5008, 0.5466], ["Si", 1.0, 0.8334, 0.5456], ["Si", 0.0002, 0.3351, 0.5466], ["C", 0.1667, 0.5, 0.5324], ["C", 0.3333, 0.8333, 0.5324], ["C", 0.1667, 1.0, 0.5324], ["C", 0.3333, 0.3333, 0.5324], ["C", 0.5, 0.6667, 0.5324], ["C", 0.5, 0.1667, 0.5324], ["C", 0.6667, 0.5, 0.5324], ["C", 0.8333, 0.8333, 0.5324], ["C", 0.6667, 1.0, 0.5324], ["C", 0.8333, 0.3333, 0.5324], ["C", 0.0, 0.6667, 0.5324], ["C", 0.0, 0.1667, 0.5324], ["Si", 0.1667, 0.5, 0.4908], ["Si", 0.3333, 0.8333, 0.4908], ["Si", 0.1667, 1.0, 0.4908], ["Si", 0.3333, 0.3333, 0.4908], ["Si", 0.5, 0.6667, 0.4908], ["Si", 0.5, 0.1667, 0.4908], ["Si", 0.6667, 0.5, 0.4908], ["Si", 0.8333, 0.8333, 0.4908], ["Si", 0.6667, 1.0, 0.4908], ["Si", 0.8333, 0.3333, 0.4908], ["Si", 0.0, 0.6667, 0.4908], ["Si", 0.0, 0.1667, 0.4908], ["C", 0.1667, 0.6667, 0.477], ["C", 0.3333, 0.0, 0.477], ["C", 0.1667, 0.1667, 0.477], ["C", 0.3333, 0.5, 0.477], ["C", 0.5, 0.8333, 0.477], ["C", 0.5, 0.3333, 0.477], ["C", 0.6667, 0.6667, 0.477], ["C", 0.8333, 0.0, 0.477], ["C", 0.6667, 0.1667, 0.477], ["C", 0.8333, 0.5, 0.477], ["C", 0.0, 0.8333, 0.477], ["C", 0.0, 0.3333, 0.477], ["Si", 0.1667, 0.6667, 0.4356], ["Si", 0.3333, 0.0, 0.4356], ["Si", 0.1667, 0.1667, 0.4356], ["Si", 0.3333, 0.5, 0.4356], ["Si", 0.5, 0.8333, 0.4356], ["Si", 0.5, 0.3333, 0.4356], ["Si", 0.6667, 0.6667, 0.4356], ["Si", 0.8333, 0.0, 0.4356], ["Si", 0.6667, 0.1667, 0.4356], ["Si", 0.8333, 0.5, 0.4356], ["Si", 0.0, 0.8333, 0.4356], ["Si", 0.0, 0.3333, 0.4356], ["C", 1.0, 0.5, 0.4219], ["C", 0.1667, 0.8333, 0.4219], ["C", 0.0, 0.0, 0.4219], ["C", 0.1667, 0.3333, 0.4219], ["C", 0.3333, 0.6667, 0.4219], ["C", 0.3333, 0.1667, 0.4219], ["C", 0.5, 0.5, 0.4219], ["C", 0.6667, 0.8333, 0.4219], ["C", 0.5, 1.0, 0.4219], ["C", 0.6667, 0.3333, 0.4219], ["C", 0.8333, 0.6667, 0.4219], ["C", 0.8333, 0.1667, 0.4219], ["Si", 1.0, 0.5, 0.3803], ["Si", 0.1667, 0.8333, 0.3803], ["Si", 0.0, 0.0, 0.3803], ["Si", 0.1667, 0.3333, 0.3803], ["Si", 0.3333, 0.6667, 0.3803], ["Si", 0.3333, 0.1667, 0.3803], ["Si", 0.5, 0.5, 0.3803], ["Si", 0.6667, 0.8333, 0.3803], ["Si", 0.5, 1.0, 0.3803], ["Si", 0.6667, 0.3333, 0.3803], ["Si", 0.8333, 0.6667, 0.3803], ["Si", 0.8333, 0.1667, 0.3803], ["C", 0.1667, 0.6667, 0.3665], ["C", 0.3333, 0.0, 0.3665], ["C", 0.1667, 0.1667, 0.3665], ["C", 0.3333, 0.5, 0.3665], ["C", 0.5, 0.8333, 0.3665], ["C", 0.5, 0.3333, 0.3665], ["C", 0.6667, 0.6667, 0.3665], ["C", 0.8333, 0.0, 0.3665], ["C", 0.6667, 0.1667, 0.3665], ["C", 0.8333, 0.5, 0.3665], ["C", 0.0, 0.8333, 0.3665], ["C", 0.0, 0.3333, 0.3665], ["H", 0.1667, 0.6667, 0.343], ["H", 0.3333, 0.0, 0.343], ["H", 0.1667, 0.1667, 0.343], ["H", 0.3333, 0.5, 0.343], ["H", 0.5, 0.8333, 0.343], ["H", 0.5, 0.3333, 0.343], ["H", 0.6667, 0.6667, 0.343], ["H", 0.8333, 0.0, 0.343], ["H", 0.6667, 0.1667, 0.343], ["H", 0.8333, 0.5, 0.343], ["H", 0.0, 0.8333, 0.343], ["H", 0.0, 0.3333, 0.343], ["Si", 0.9979, 0.5024, 0.0024], ["Si", 0.162, 0.8326, 0.002], ["Si", 0.0015, 0.006, 0.0014], ["Si", 0.1622, 0.3399, 0.0005], ["Si", 0.3379, 0.6808, 0.0007], ["Si", 0.3259, 0.1687, 0.0003], ["Si", 0.495, 0.4995, 0.9978], ["Si", 0.6723, 0.8371, 0.9998], ["Si", 0.5042, 0.0065, 0.9992], ["Si", 0.6624, 0.3341, 0.9993], ["Si", 0.8325, 0.6671, 0.0007], ["Si", 0.8307, 0.1733, 0.0017], ["C", 0.1678, 0.6695, 0.015], ["C", 0.3323, 0.0023, 0.0122], ["C", 0.1653, 0.1731, 0.0146], ["C", 0.3333, 0.5077, 0.0124], ["C", 0.5055, 0.841, 0.0136], ["C", 0.4953, 0.3347, 0.0128], ["C", 0.664, 0.6655, 0.0124], ["C", 0.8343, 0.0056, 0.0136], ["C", 0.6642, 0.1699, 0.0147], ["C", 0.8298, 0.5006, 0.0145], ["C", 0.9972, 0.8364, 0.0146], ["C", 0.9973, 0.3363, 0.0149], ["Si", 0.1671, 0.6669, 0.0561], ["Si", 0.3337, 0.0008, 0.055], ["Si", 0.1668, 0.168, 0.0558], ["Si", 0.3337, 0.5016, 0.0548], ["Si", 0.5013, 0.8349, 0.0553], ["Si", 0.4993, 0.3338, 0.0548], ["Si", 0.6658, 0.6658, 0.0548], ["Si", 0.8333, 0.0008, 0.0555], ["Si", 0.6659, 0.167, 0.0557], ["Si", 0.8322, 0.4997, 0.0556], ["Si", 0.9993, 0.8336, 0.0558], ["Si", 0.9994, 0.3337, 0.056], ["C", 0.1667, 0.5, 0.0689], ["C", 0.3333, 0.8333, 0.0689], ["C", 0.1667, 1.0, 0.0689], ["C", 0.3333, 0.3333, 0.0689], ["C", 0.5, 0.6667, 0.0689], ["C", 0.5, 0.1667, 0.0689], ["C", 0.6667, 0.5, 0.0689], ["C", 0.8333, 0.8333, 0.0689], ["C", 0.6667, 1.0, 0.0689], ["C", 0.8333, 0.3333, 0.0689], ["C", 0.0, 0.6667, 0.0689], ["C", 0.0, 0.1667, 0.0689], ["Si", 0.1667, 0.5, 0.1105], ["Si", 0.3333, 0.8333, 0.1105], ["Si", 0.1667, 1.0, 0.1105], ["Si", 0.3333, 0.3333, 0.1105], ["Si", 0.5, 0.6667, 0.1105], ["Si", 0.5, 0.1667, 0.1105], ["Si", 0.6667, 0.5, 0.1105], ["Si", 0.8333, 0.8333, 0.1105], ["Si", 0.6667, 1.0, 0.1105], ["Si", 0.8333, 0.3333, 0.1105], ["Si", 0.0, 0.6667, 0.1105], ["Si", 0.0, 0.1667, 0.1105], ["C", 0.1667, 0.6667, 0.1243], ["C", 0.3333, 0.0, 0.1243], ["C", 0.1667, 0.1667, 0.1243], ["C", 0.3333, 0.5, 0.1243], ["C", 0.5, 0.8333, 0.1243], ["C", 0.5, 0.3333, 0.1243], ["C", 0.6667, 0.6667, 0.1243], ["C", 0.8333, 0.0, 0.1243], ["C", 0.6667, 0.1667, 0.1243], ["C", 0.8333, 0.5, 0.1243], ["C", 0.0, 0.8333, 0.1243], ["C", 0.0, 0.3333, 0.1243], ["Si", 0.1667, 0.6667, 0.1658], ["Si", 0.3333, 0.0, 0.1658], ["Si", 0.1667, 0.1667, 0.1658], ["Si", 0.3333, 0.5, 0.1658], ["Si", 0.5, 0.8333, 0.1658], ["Si", 0.5, 0.3333, 0.1658], ["Si", 0.6667, 0.6667, 0.1658], ["Si", 0.8333, 0.0, 0.1658], ["Si", 0.6667, 0.1667, 0.1658], ["Si", 0.8333, 0.5, 0.1658], ["Si", 0.0, 0.8333, 0.1658], ["Si", 0.0, 0.3333, 0.1658], ["C", 1.0, 0.5, 0.1794], ["C", 0.1667, 0.8333, 0.1794], ["C", 0.0, 0.0, 0.1794], ["C", 0.1667, 0.3333, 0.1794], ["C", 0.3333, 0.6667, 0.1794], ["C", 0.3333, 0.1667, 0.1794], ["C", 0.5, 0.5, 0.1794], ["C", 0.6667, 0.8333, 0.1794], ["C", 0.5, 1.0, 0.1794], ["C", 0.6667, 0.3333, 0.1794], ["C", 0.8333, 0.6667, 0.1794], ["C", 0.8333, 0.1667, 0.1794], ["Si", 1.0, 0.5, 0.221], ["Si", 0.1667, 0.8333, 0.221], ["Si", 0.0, 0.0, 0.221], ["Si", 0.1667, 0.3333, 0.221], ["Si", 0.3333, 0.6667, 0.221], ["Si", 0.3333, 0.1667, 0.221], ["Si", 0.5, 0.5, 0.221], ["Si", 0.6667, 0.8333, 0.221], ["Si", 0.5, 1.0, 0.221], ["Si", 0.6667, 0.3333, 0.221], ["Si", 0.8333, 0.6667, 0.221], ["Si", 0.8333, 0.1667, 0.221], ["C", 0.1667, 0.6667, 0.2348], ["C", 0.3333, 0.0, 0.2348], ["C", 0.1667, 0.1667, 0.2348], ["C", 0.3333, 0.5, 0.2348], ["C", 0.5, 0.8333, 0.2348], ["C", 0.5, 0.3333, 0.2348], ["C", 0.6667, 0.6667, 0.2348], ["C", 0.8333, 0.0, 0.2348], ["C", 0.6667, 0.1667, 0.2348], ["C", 0.8333, 0.5, 0.2348], ["C", 0.0, 0.8333, 0.2348], ["C", 0.0, 0.3333, 0.2348], ["H", 0.1667, 0.6667, 0.2583], ["H", 0.3333, 0.0, 0.2583], ["H", 0.1667, 0.1667, 0.2583], ["H", 0.3333, 0.5, 0.2583], ["H", 0.5, 0.8333, 0.2583], ["H", 0.5, 0.3333, 0.2583], ["H", 0.6667, 0.6667, 0.2583], ["H", 0.8333, 0.0, 0.2583], ["H", 0.6667, 0.1667, 0.2583], ["H", 0.8333, 0.5, 0.2583], ["H", 0.0, 0.8333, 0.2583], ["H", 0.0, 0.3333, 0.2583], ["Si", 0.9972, 0.6937, 0.6508], ["O", 0.289, 0.9301, 0.7505], ["Si", 0.4357, 0.8589, 0.9396], ["O", 0.5144, 0.3908, 0.6928], ["Si", 0.6115, 0.421, 0.7234], ["O", 0.6321, 0.9978, 0.7491], ["O", 0.2175, 0.5246, 0.8309], ["O", 0.84, 0.0346, 0.922], ["O", 0.6135, 0.9126, 0.8131], ["O", 0.7756, 0.8183, 0.7786], ["O", 0.7132, 0.0809, 0.8628], ["O", 0.0283, 0.0243, 0.6345], ["Mg", 0.2231, 0.7136, 0.8377], ["O", 0.2256, 0.555, 0.9144], ["O", 0.6623, 0.3039, 0.6374], ["Si", 0.6752, 0.1829, 0.9485], ["Si", 0.316, 0.4443, 0.8256], ["Mg", 0.3874, 0.0333, 0.8326], ["O", 0.1647, 0.3087, 0.6368], ["Mg", 0.3889, 0.2598, 0.869], ["O", 0.5313, 0.0152, 0.6375], ["O", 0.6455, 0.2441, 0.7889], ["O", 0.1434, 0.9635, 0.922], ["O", 0.0187, 0.7066, 0.8341], ["O", 0.9654, 0.2734, 0.8875], ["Mg", 0.6842, 0.3686, 0.8269], ["O", 0.9922, 0.5438, 0.6385], ["Mg", 0.3169, 0.5148, 0.9461], ["O", 0.7637, 0.5641, 0.8061], ["O", 0.3002, 0.166, 0.9633], ["O", 0.2945, 0.807, 0.8001], ["N", 0.9312, 0.4571, 0.8017], ["Mg", 0.2775, 0.7587, 0.7296], ["Mg", 0.1626, 0.4477, 0.8738], ["O", 0.405, 0.1697, 0.9078], ["O", 0.3199, 0.3952, 0.8602], ["Mg", 0.353, 0.4645, 0.7432], ["N", 0.2214, 0.0179, 0.8019], ["O", 0.9994, 0.5195, 0.9664], ["O", 0.4633, 0.8388, 0.7036], ["Mg", 0.6769, 0.1728, 0.7258], ["O", 0.673, 0.8357, 0.6379], ["O", 0.2427, 0.9907, 0.8676], ["O", 0.314, 0.1647, 0.6361], ["Mg", 0.7596, 0.9995, 0.7827], ["O", 0.7966, 0.3686, 0.8649], ["N", 0.176, 0.1838, 0.6859], ["Si", 0.0259, 0.42, 0.7333], ["O", 0.6964, 0.8179, 0.7265], ["O", 0.7166, 0.2055, 0.914], ["O", 0.7797, 0.4929, 0.7146], ["Mg", 0.4342, 0.1736, 0.7691], ["O", 0.1499, 0.3497, 0.9652], ["Mg", 0.9705, 0.0838, 0.8885], ["O", 0.6953, 0.8377, 0.9647], ["O", 0.7503, 0.7666, 0.9108], ["Si", 0.6759, 0.169, 0.6515], ["O", 0.3427, 0.6782, 0.6384], ["Si", 0.1694, 0.1579, 0.6507], ["Si", 0.181, 0.6759, 0.9061], ["Mg", 0.078, 0.3862, 0.7978], ["O", 0.3565, 0.7117, 0.9636], ["O", 0.4312, 0.8835, 0.8529], ["O", 0.6736, 0.1498, 0.6852], ["O", 0.7565, 0.6222, 0.8669], ["Si", 0.935, 0.6166, 0.8034], ["Si", 0.9974, 0.6617, 0.953], ["Mg", 0.4422, 0.7485, 0.7943], ["O", 0.4726, 0.4804, 0.9616], ["O", 0.0203, 0.6504, 0.9184], ["O", 0.0041, 0.7126, 0.6853], ["O", 0.4803, 0.4854, 0.6396], ["Mg", 0.9127, 0.5821, 0.8695], ["O", 0.8805, 0.1981, 0.7942], ["Mg", 0.4834, 0.3121, 0.9417], ["Si", 0.5611, 0.8431, 0.7316], ["Si", 0.8415, 0.8514, 0.7453], ["O", 0.0169, 0.0203, 0.9656], ["O", 0.571, 0.5085, 0.7471], ["O", 0.9611, 0.0259, 0.7466], ["Si", 0.7757, 0.7944, 0.6607], ["O", 0.0141, 0.319, 0.7053], ["O", 0.8187, 0.1731, 0.6366], ["Mg", 0.1725, 0.3826, 0.678], ["O", 0.5449, 0.2491, 0.7317], ["Mg", 0.6385, 0.6112, 0.7855], ["O", 0.8548, 0.3197, 0.7475], ["O", 0.8696, 0.9259, 0.6813], ["Mg", 0.1497, 0.146, 0.7766], ["N", 0.6494, 0.3142, 0.9623], ["O", 0.9072, 0.7536, 0.7335], ["O", 0.6423, 0.6661, 0.6795], ["Mg", 0.4913, 0.8311, 0.6615], ["O", 0.1477, 0.8257, 0.6367], ["O", 0.4937, 0.2379, 0.8393], ["Si", 0.5972, 0.9196, 0.8482], ["O", 0.136, 0.1976, 0.9188], ["O", 0.3102, 0.2522, 0.7504], ["Mg", 0.9841, 0.2397, 0.9356], ["Mg", 0.0744, 0.9153, 0.838], ["O", 0.6388, 0.8042, 0.8628], ["O", 0.4568, 0.5646, 0.8073], ["Mg", 0.3359, 0.2027, 0.7106], ["Si", 0.4947, 0.5155, 0.675], ["O", 0.9239, 0.9159, 0.8646], ["Si", 0.941, 0.6373, 0.7171], ["N", 0.5263, 0.0138, 0.9605], ["N", 0.3108, 0.8523, 0.9147], ["O", 0.1396, 0.805, 0.9666], ["Si", 0.7161, 0.8735, 0.9296], ["O", 0.204, 0.3018, 0.8072], ["O", 0.148, 0.4226, 0.756], ["O", 0.8552, 0.6652, 0.9645], ["O", 0.1248, 0.6233, 0.8735], ["O", 0.0362, 0.7427, 0.7799], ["Si", 0.7939, 0.2336, 0.8808], ["Si", 0.1495, 0.0905, 0.942], ["Si", 0.8166, 0.3025, 0.7836], ["Si", 0.7656, 0.771, 0.8743], ["O", 0.3632, 0.5134, 0.6933], ["O", 0.8228, 0.1924, 0.9653], ["N", 0.8475, 0.7044, 0.6393], ["Si", 0.2064, 0.8756, 0.782], ["Mg", 0.9797, 0.1006, 0.7046], ["O", 0.4325, 0.711, 0.7519], ["Si", 0.2853, 0.9962, 0.902], ["O", 0.5516, 0.8373, 0.921], ["N", 0.0653, 0.5934, 0.7283]]}, "structure_after_r2scan": {"lattice_angstrom": [[9.228, 5.328, 0.0], [-9.228, 5.328, 0.0], [0.0, 0.0, 45.572]], "sites_fractional": [["Si", 0.9996, 0.5064, 0.6021], ["Si", 0.1658, 0.8321, 0.6006], ["Si", 0.0052, 0.0016, 0.599], ["Si", 0.167, 0.33, 0.6011], ["Si", 0.3342, 0.6672, 0.6033], ["Si", 0.3332, 0.1651, 0.6], ["Si", 0.4955, 0.4951, 0.6035], ["Si", 0.6685, 0.8327, 0.6014], ["Si", 0.5041, 0.9998, 0.6003], ["Si", 0.6665, 0.3294, 0.6014], ["Si", 0.8319, 0.6709, 0.6014], ["Si", 0.8336, 0.1671, 0.6007], ["C", 0.1683, 0.6667, 0.5875], ["C", 0.3352, 0.9984, 0.588], ["C", 0.1692, 0.1682, 0.5854], ["C", 0.3327, 0.4989, 0.5888], ["C", 0.502, 0.8327, 0.5879], ["C", 0.5012, 0.333, 0.5884], ["C", 0.6625, 0.6636, 0.5885], ["C", 0.835, 0.0001, 0.5878], ["C", 0.6677, 0.1661, 0.5861], ["C", 0.8308, 0.5005, 0.5882], ["C", 0.0004, 0.8332, 0.5861], ["C", 0.0013, 0.3366, 0.5892], ["Si", 0.167, 0.6663, 0.5464], ["Si", 0.3335, 0.9993, 0.5462], ["Si", 0.1673, 0.1673, 0.5452], ["Si", 0.3333, 0.4999, 0.5469], ["Si", 0.5003, 0.833, 0.5464], ["Si", 0.5004, 0.3338, 0.5465], ["Si", 0.6654, 0.6655, 0.5466], ["Si", 0.8332, 0.9998, 0.5461], ["Si", 0.6667, 0.1665, 0.5456], ["Si", 0.8326, 0.5001, 0.5465], ["Si", 0.0, 0.833, 0.5456], ["Si", 0.0005, 0.3346, 0.5467], ["C", 0.1667, 0.5, 0.5324], ["C", 0.3333, 0.8333, 0.5324], ["C", 0.1667, 1.0, 0.5324], ["C", 0.3333, 0.3333, 0.5324], ["C", 0.5, 0.6667, 0.5324], ["C", 0.5, 0.1667, 0.5324], ["C", 0.6667, 0.5, 0.5324], ["C", 0.8333, 0.8333, 0.5324], ["C", 0.6667, 1.0, 0.5324], ["C", 0.8333, 0.3333, 0.5324], ["C", 0.0, 0.6667, 0.5324], ["C", 0.0, 0.1667, 0.5324], ["Si", 0.1667, 0.5, 0.4908], ["Si", 0.3333, 0.8333, 0.4908], ["Si", 0.1667, 1.0, 0.4908], ["Si", 0.3333, 0.3333, 0.4908], ["Si", 0.5, 0.6667, 0.4908], ["Si", 0.5, 0.1667, 0.4908], ["Si", 0.6667, 0.5, 0.4908], ["Si", 0.8333, 0.8333, 0.4908], ["Si", 0.6667, 1.0, 0.4908], ["Si", 0.8333, 0.3333, 0.4908], ["Si", 0.0, 0.6667, 0.4908], ["Si", 0.0, 0.1667, 0.4908], ["C", 0.1667, 0.6667, 0.477], ["C", 0.3333, 0.0, 0.477], ["C", 0.1667, 0.1667, 0.477], ["C", 0.3333, 0.5, 0.477], ["C", 0.5, 0.8333, 0.477], ["C", 0.5, 0.3333, 0.477], ["C", 0.6667, 0.6667, 0.477], ["C", 0.8333, 0.0, 0.477], ["C", 0.6667, 0.1667, 0.477], ["C", 0.8333, 0.5, 0.477], ["C", 0.0, 0.8333, 0.477], ["C", 0.0, 0.3333, 0.477], ["Si", 0.1667, 0.6667, 0.4356], ["Si", 0.3333, 0.0, 0.4356], ["Si", 0.1667, 0.1667, 0.4356], ["Si", 0.3333, 0.5, 0.4356], ["Si", 0.5, 0.8333, 0.4356], ["Si", 0.5, 0.3333, 0.4356], ["Si", 0.6667, 0.6667, 0.4356], ["Si", 0.8333, 0.0, 0.4356], ["Si", 0.6667, 0.1667, 0.4356], ["Si", 0.8333, 0.5, 0.4356], ["Si", 0.0, 0.8333, 0.4356], ["Si", 0.0, 0.3333, 0.4356], ["C", 1.0, 0.5, 0.4219], ["C", 0.1667, 0.8333, 0.4219], ["C", 0.0, 0.0, 0.4219], ["C", 0.1667, 0.3333, 0.4219], ["C", 0.3333, 0.6667, 0.4219], ["C", 0.3333, 0.1667, 0.4219], ["C", 0.5, 0.5, 0.4219], ["C", 0.6667, 0.8333, 0.4219], ["C", 0.5, 1.0, 0.4219], ["C", 0.6667, 0.3333, 0.4219], ["C", 0.8333, 0.6667, 0.4219], ["C", 0.8333, 0.1667, 0.4219], ["Si", 1.0, 0.5, 0.3803], ["Si", 0.1667, 0.8333, 0.3803], ["Si", 0.0, 0.0, 0.3803], ["Si", 0.1667, 0.3333, 0.3803], ["Si", 0.3333, 0.6667, 0.3803], ["Si", 0.3333, 0.1667, 0.3803], ["Si", 0.5, 0.5, 0.3803], ["Si", 0.6667, 0.8333, 0.3803], ["Si", 0.5, 1.0, 0.3803], ["Si", 0.6667, 0.3333, 0.3803], ["Si", 0.8333, 0.6667, 0.3803], ["Si", 0.8333, 0.1667, 0.3803], ["C", 0.1667, 0.6667, 0.3665], ["C", 0.3333, 0.0, 0.3665], ["C", 0.1667, 0.1667, 0.3665], ["C", 0.3333, 0.5, 0.3665], ["C", 0.5, 0.8333, 0.3665], ["C", 0.5, 0.3333, 0.3665], ["C", 0.6667, 0.6667, 0.3665], ["C", 0.8333, 0.0, 0.3665], ["C", 0.6667, 0.1667, 0.3665], ["C", 0.8333, 0.5, 0.3665], ["C", 0.0, 0.8333, 0.3665], ["C", 0.0, 0.3333, 0.3665], ["H", 0.1667, 0.6667, 0.343], ["H", 0.3333, 0.0, 0.343], ["H", 0.1667, 0.1667, 0.343], ["H", 0.3333, 0.5, 0.343], ["H", 0.5, 0.8333, 0.343], ["H", 0.5, 0.3333, 0.343], ["H", 0.6667, 0.6667, 0.343], ["H", 0.8333, 0.0, 0.343], ["H", 0.6667, 0.1667, 0.343], ["H", 0.8333, 0.5, 0.343], ["H", 0.0, 0.8333, 0.343], ["H", 0.0, 0.3333, 0.343], ["Si", 0.9983, 0.499, 0.0021], ["Si", 0.162, 0.8289, 0.0017], ["Si", 0.0018, 0.0023, 0.0012], ["Si", 0.1614, 0.3347, 0.0003], ["Si", 0.3377, 0.6761, 0.0006], ["Si", 0.3263, 0.1649, 0.0002], ["Si", 0.4957, 0.4953, 0.9976], ["Si", 0.6723, 0.8331, 0.9997], ["Si", 0.5036, 0.0016, 0.9989], ["Si", 0.6632, 0.3296, 0.9987], ["Si", 0.8334, 0.6641, 0.0002], ["Si", 0.8308, 0.169, 0.0014], ["C", 0.1681, 0.6663, 0.015], ["C", 0.3323, 0.9989, 0.0122], ["C", 0.1657, 0.1695, 0.0146], ["C", 0.3331, 0.5035, 0.0123], ["C", 0.5053, 0.8368, 0.0136], ["C", 0.4963, 0.3311, 0.0127], ["C", 0.6646, 0.6623, 0.0124], ["C", 0.8345, 0.0021, 0.0135], ["C", 0.6645, 0.1659, 0.0145], ["C", 0.8299, 0.4973, 0.0143], ["C", 0.9976, 0.8335, 0.0145], ["C", 0.9971, 0.3329, 0.0148], ["Si", 0.1671, 0.6664, 0.0559], ["Si", 0.3336, 0.0, 0.0548], ["Si", 0.1667, 0.1675, 0.0556], ["Si", 0.3336, 0.5009, 0.0546], ["Si", 0.5014, 0.8343, 0.0551], ["Si", 0.4995, 0.3332, 0.0546], ["Si", 0.6659, 0.665, 0.0546], ["Si", 0.8334, 0.0004, 0.0552], ["Si", 0.666, 0.1664, 0.0554], ["Si", 0.8319, 0.499, 0.0553], ["Si", 0.9992, 0.8332, 0.0556], ["Si", 0.9993, 0.3331, 0.0558], ["C", 0.1667, 0.5, 0.0689], ["C", 0.3333, 0.8333, 0.0689], ["C", 0.1667, 1.0, 0.0689], ["C", 0.3333, 0.3333, 0.0689], ["C", 0.5, 0.6667, 0.0689], ["C", 0.5, 0.1667, 0.0689], ["C", 0.6667, 0.5, 0.0689], ["C", 0.8333, 0.8333, 0.0689], ["C", 0.6667, 1.0, 0.0689], ["C", 0.8333, 0.3333, 0.0689], ["C", 0.0, 0.6667, 0.0689], ["C", 0.0, 0.1667, 0.0689], ["Si", 0.1667, 0.5, 0.1105], ["Si", 0.3333, 0.8333, 0.1105], ["Si", 0.1667, 1.0, 0.1105], ["Si", 0.3333, 0.3333, 0.1105], ["Si", 0.5, 0.6667, 0.1105], ["Si", 0.5, 0.1667, 0.1105], ["Si", 0.6667, 0.5, 0.1105], ["Si", 0.8333, 0.8333, 0.1105], ["Si", 0.6667, 1.0, 0.1105], ["Si", 0.8333, 0.3333, 0.1105], ["Si", 0.0, 0.6667, 0.1105], ["Si", 0.0, 0.1667, 0.1105], ["C", 0.1667, 0.6667, 0.1243], ["C", 0.3333, 0.0, 0.1243], ["C", 0.1667, 0.1667, 0.1243], ["C", 0.3333, 0.5, 0.1243], ["C", 0.5, 0.8333, 0.1243], ["C", 0.5, 0.3333, 0.1243], ["C", 0.6667, 0.6667, 0.1243], ["C", 0.8333, 0.0, 0.1243], ["C", 0.6667, 0.1667, 0.1243], ["C", 0.8333, 0.5, 0.1243], ["C", 0.0, 0.8333, 0.1243], ["C", 0.0, 0.3333, 0.1243], ["Si", 0.1667, 0.6667, 0.1658], ["Si", 0.3333, 0.0, 0.1658], ["Si", 0.1667, 0.1667, 0.1658], ["Si", 0.3333, 0.5, 0.1658], ["Si", 0.5, 0.8333, 0.1658], ["Si", 0.5, 0.3333, 0.1658], ["Si", 0.6667, 0.6667, 0.1658], ["Si", 0.8333, 0.0, 0.1658], ["Si", 0.6667, 0.1667, 0.1658], ["Si", 0.8333, 0.5, 0.1658], ["Si", 0.0, 0.8333, 0.1658], ["Si", 0.0, 0.3333, 0.1658], ["C", 1.0, 0.5, 0.1794], ["C", 0.1667, 0.8333, 0.1794], ["C", 0.0, 0.0, 0.1794], ["C", 0.1667, 0.3333, 0.1794], ["C", 0.3333, 0.6667, 0.1794], ["C", 0.3333, 0.1667, 0.1794], ["C", 0.5, 0.5, 0.1794], ["C", 0.6667, 0.8333, 0.1794], ["C", 0.5, 1.0, 0.1794], ["C", 0.6667, 0.3333, 0.1794], ["C", 0.8333, 0.6667, 0.1794], ["C", 0.8333, 0.1667, 0.1794], ["Si", 1.0, 0.5, 0.221], ["Si", 0.1667, 0.8333, 0.221], ["Si", 0.0, 0.0, 0.221], ["Si", 0.1667, 0.3333, 0.221], ["Si", 0.3333, 0.6667, 0.221], ["Si", 0.3333, 0.1667, 0.221], ["Si", 0.5, 0.5, 0.221], ["Si", 0.6667, 0.8333, 0.221], ["Si", 0.5, 1.0, 0.221], ["Si", 0.6667, 0.3333, 0.221], ["Si", 0.8333, 0.6667, 0.221], ["Si", 0.8333, 0.1667, 0.221], ["C", 0.1667, 0.6667, 0.2348], ["C", 0.3333, 0.0, 0.2348], ["C", 0.1667, 0.1667, 0.2348], ["C", 0.3333, 0.5, 0.2348], ["C", 0.5, 0.8333, 0.2348], ["C", 0.5, 0.3333, 0.2348], ["C", 0.6667, 0.6667, 0.2348], ["C", 0.8333, 0.0, 0.2348], ["C", 0.6667, 0.1667, 0.2348], ["C", 0.8333, 0.5, 0.2348], ["C", 0.0, 0.8333, 0.2348], ["C", 0.0, 0.3333, 0.2348], ["H", 0.1667, 0.6667, 0.2583], ["H", 0.3333, 0.0, 0.2583], ["H", 0.1667, 0.1667, 0.2583], ["H", 0.3333, 0.5, 0.2583], ["H", 0.5, 0.8333, 0.2583], ["H", 0.5, 0.3333, 0.2583], ["H", 0.6667, 0.6667, 0.2583], ["H", 0.8333, 0.0, 0.2583], ["H", 0.6667, 0.1667, 0.2583], ["H", 0.8333, 0.5, 0.2583], ["H", 0.0, 0.8333, 0.2583], ["H", 0.0, 0.3333, 0.2583], ["Si", 0.9982, 0.6851, 0.6507], ["O", 0.2882, 0.9012, 0.7495], ["Si", 0.4369, 0.8487, 0.9395], ["O", 0.5192, 0.3758, 0.6923], ["Si", 0.616, 0.4012, 0.7229], ["O", 0.6382, 0.9753, 0.7491], ["O", 0.2195, 0.4993, 0.8313], ["O", 0.8421, 0.0215, 0.9216], ["O", 0.6128, 0.8863, 0.8135], ["O", 0.7815, 0.7955, 0.7793], ["O", 0.7101, 0.0596, 0.8628], ["O", 0.0289, 0.0172, 0.6342], ["Mg", 0.2207, 0.6868, 0.8368], ["O", 0.2244, 0.5392, 0.9147], ["O", 0.662, 0.2992, 0.6372], ["Si", 0.6739, 0.1728, 0.9481], ["Si", 0.3166, 0.4172, 0.8261], ["Mg", 0.3873, 0.0108, 0.8323], ["O", 0.1642, 0.2994, 0.6372], ["Mg", 0.3845, 0.2315, 0.8686], ["O", 0.531, 0.0105, 0.6368], ["O", 0.6478, 0.2201, 0.7889], ["O", 0.1434, 0.9529, 0.9222], ["O", 0.0196, 0.685, 0.8339], ["O", 0.9635, 0.2552, 0.8873], ["Mg", 0.6824, 0.3429, 0.8266], ["O", 0.9926, 0.5367, 0.6377], ["Mg", 0.3169, 0.5047, 0.9466], ["O", 0.7649, 0.5388, 0.8064], ["O", 0.3022, 0.16, 0.9632], ["O", 0.2922, 0.7732, 0.7988], ["N", 0.9352, 0.4342, 0.8016], ["Mg", 0.2823, 0.732, 0.7292], ["Mg", 0.1649, 0.4285, 0.8742], ["O", 0.4069, 0.1533, 0.9084], ["O", 0.3203, 0.3704, 0.8608], ["Mg", 0.356, 0.441, 0.7444], ["N", 0.2252, 0.9899, 0.8015], ["O", 0.0002, 0.5143, 0.9662], ["O", 0.4718, 0.819, 0.7038], ["Mg", 0.68, 0.15, 0.7257], ["O", 0.6749, 0.8281, 0.638], ["O", 0.2426, 0.9776, 0.8681], ["O", 0.3149, 0.1575, 0.6355], ["Mg", 0.7607, 0.9747, 0.7835], ["O", 0.7945, 0.3472, 0.8644], ["N", 0.1804, 0.1688, 0.6859], ["Si", 0.0271, 0.3963, 0.7338], ["O", 0.7036, 0.7955, 0.7271], ["O", 0.7144, 0.1892, 0.9137], ["O", 0.7835, 0.473, 0.7135], ["Mg", 0.4387, 0.1524, 0.769], ["O", 0.1484, 0.3403, 0.965], ["Mg", 0.9736, 0.0673, 0.8883], ["O", 0.6962, 0.8306, 0.9648], ["O", 0.7507, 0.7527, 0.9116], ["Si", 0.6743, 0.1634, 0.6513], ["O", 0.345, 0.6781, 0.6382], ["Si", 0.1707, 0.1476, 0.6507], ["Si", 0.1805, 0.6602, 0.9058], ["Mg", 0.0803, 0.3609, 0.798], ["O", 0.357, 0.703, 0.9636], ["O", 0.4283, 0.8596, 0.8525], ["O", 0.6672, 0.136, 0.6848], ["O", 0.7579, 0.6042, 0.8683], ["Si", 0.9365, 0.5921, 0.8033], ["Si", 0.9989, 0.6563, 0.9526], ["Mg", 0.4425, 0.7202, 0.7944], ["O", 0.4738, 0.4737, 0.9616], ["O", 0.0219, 0.6408, 0.9181], ["O", 0.0082, 0.6976, 0.6852], ["O", 0.4808, 0.4764, 0.6394], ["Mg", 0.9115, 0.5606, 0.8687], ["O", 0.8821, 0.1734, 0.7945], ["Mg", 0.4848, 0.3049, 0.941], ["Si", 0.5675, 0.82, 0.7318], ["Si", 0.8483, 0.8292, 0.746], ["O", 0.019, 0.0151, 0.9654], ["O", 0.5758, 0.4867, 0.747], ["O", 0.9695, 0.0028, 0.7471], ["Si", 0.7756, 0.7826, 0.6608], ["O", 0.0115, 0.2916, 0.7063], ["O", 0.8173, 0.169, 0.6363], ["Mg", 0.1725, 0.3645, 0.6794], ["O", 0.5483, 0.2288, 0.7311], ["Mg", 0.642, 0.588, 0.7856], ["O", 0.8563, 0.2979, 0.748], ["O", 0.8707, 0.9125, 0.6815], ["Mg", 0.1533, 0.1177, 0.7767], ["N", 0.6493, 0.3051, 0.9618], ["O", 0.9127, 0.732, 0.7335], ["O", 0.6427, 0.6527, 0.6792], ["Mg", 0.496, 0.8276, 0.6614], ["O", 0.1467, 0.8189, 0.6364], ["O", 0.4924, 0.2143, 0.8391], ["Si", 0.595, 0.8965, 0.8485], ["O", 0.1394, 0.1882, 0.9185], ["O", 0.313, 0.2289, 0.7506], ["Mg", 0.9841, 0.2264, 0.9354], ["Mg", 0.0743, 0.8932, 0.8377], ["O", 0.637, 0.7825, 0.8636], ["O", 0.4556, 0.535, 0.8068], ["Mg", 0.3395, 0.1825, 0.7104], ["Si", 0.4966, 0.5008, 0.6752], ["O", 0.9234, 0.897, 0.8647], ["Si", 0.9458, 0.6164, 0.7166], ["N", 0.5256, 0.0047, 0.9603], ["N", 0.3106, 0.8377, 0.9145], ["O", 0.1399, 0.7992, 0.9664], ["Si", 0.7168, 0.8618, 0.9296], ["O", 0.2041, 0.2739, 0.8078], ["O", 0.1507, 0.4009, 0.7563], ["O", 0.857, 0.6605, 0.9641], ["O", 0.1241, 0.6034, 0.8735], ["O", 0.0365, 0.7158, 0.7794], ["Si", 0.7916, 0.213, 0.8806], ["Si", 0.1521, 0.082, 0.9419], ["Si", 0.8196, 0.2791, 0.7841], ["Si", 0.7663, 0.753, 0.8752], ["O", 0.3646, 0.4954, 0.6937], ["O", 0.8224, 0.1837, 0.965], ["N", 0.8489, 0.6964, 0.6391], ["Si", 0.208, 0.8473, 0.7812], ["Mg", 0.986, 0.0809, 0.7057], ["O", 0.4394, 0.6868, 0.7519], ["Si", 0.2848, 0.9813, 0.9025], ["O", 0.5525, 0.8264, 0.9209], ["N", 0.0683, 0.5687, 0.7269]]}, "definitions": "The barrier for holes is the channel's valence edge less the insulator's, and that for electrons is the insulator's conduction edge less the channel's. By our own rule, the glass's valence edge passes over one filled level for every 20 anions, which in oxides usually puts it 0.2 to 0.7 eV under the highest, and with nitrogen can put it further. Its conduction edge passes over up to as many empty levels that are spread over fewer than ten atoms.", "run_times": ["r²SCAN and HSE06 on the channel's crystal (8 atoms): 8 s on 16 vCPUs (Intel Xeon).", "melt, quench and vibrations of the glass with PET-MAD, 6 runs (126 atoms): 2,773 to 2,915 s each on 4 vCPUs (AMD EPYC).", "r²SCAN relaxation of the glass in the DFT code, 6 runs (126 atoms): 111 to 414 s each on 16 vCPUs (AMD EPYC).", "levels of the glass in the DFT code, once with HSE06 and twice with dielectric-dependent PBE0, 6 runs (126 atoms): 285 to 457 s each on 16 vCPUs (AMD EPYC).", "melt and quench of the insulator on the channel with PET-MAD, 10 runs (296 atoms): 785 to 2,644 s each on 16 vCPUs (AMD EPYC, Intel Xeon).", "r²SCAN relaxation of the stack in the DFT code, 10 runs (392 atoms): 193 to 670 s each on 16 vCPUs (AMD EPYC, Intel Xeon)."]}